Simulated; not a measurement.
{"formula": "V12IrGa3", "space_group": "Pmmm", "property": "orbital make-up of the electronic states", "method": {"name": "r²SCAN, with Löwdin's projections of the states", "program": "our DFT code", "known_error": "In our tests on 61 crystals, our DFT code and VASP agreed within 0.05 eV on a centre and 1 point on a share nine times in ten, but another choice of orbitals often changes a share by 10 to 60% of itself, and typically moves a centre by 0.1 eV, or by 0.3 for an early metal's d and 0.7 for a metal's p."}, "notes": ["Our DFT code projects the states on free atoms' orbitals, made orthogonal by Löwdin's method, and our own script averages over energy, so counts and shares are approximate.", "A shell's centre is the mean energy of the middle 80% of its filled states, over all its element's atoms, and its marks are the means around their 10% and 90% points. Its count includes its share of the bonds, so a formally empty shell has one too.", "Energies are from the Fermi level, and states are counted down to −12 eV, or −17 for V 3d, Ga 4s and Ga 4p. A shell may have gaps between its marks, so its centre is a mean and needn't be a level. Weight in a distant band can pull a mark far out, and the centre too.", "Densities of states are of both spins, and are converged to about 5%, except beside narrow peaks and in dips. Those at the Fermi level are averaged over about 0.1 eV, so beside a steep edge they take in its tail.", "The rest of the states lies in shells that aren't named, such as most elements' outer s, or in no orbital, as between the atoms. Most metals' empty p shells aren't projected on, so their neighbours' counts and shares take in part of that weight.", "These states are calculated without spin–orbit coupling, which would split Ir 5d."], "caution": "The crystal's structure or ground state is in some doubt; see the notes after the results.", "values": {"filled_shells": {"V 3d": {"electrons_per_atom": 4.0, "centre_eV": -1.57, "lower_mark_eV": -3.9, "upper_mark_eV": -0.3}, "Ir 5d": {"electrons_per_atom": 7.8, "centre_eV": -4.07, "lower_mark_eV": -4.8, "upper_mark_eV": -2.0}, "Ga 4s": {"electrons_per_atom": 1.2, "centre_eV": -7.32, "lower_mark_eV": -8.4, "upper_mark_eV": -4.2}, "Ga 4p": {"electrons_per_atom": 2.7, "centre_eV": -2.92, "lower_mark_eV": -4.9, "upper_mark_eV": -1.1}}, "states_at_the_fermi_level_per_eV_per_atom": 1.06, "mean_states_per_eV_per_atom_in_ranges_from_the_fermi_level": {"−1.5 to 0 eV": 1.18, "−0.3 to 0 eV": 1.18, "0 to 0.3 eV": 0.97, "0 to 1.5 eV": 0.82}, "shares_at_the_fermi_level_percent": {"V 3d": 87, "Ga 4p": 4, "Ir 5d": 1, "the rest": 8}, "states_at_the_fermi_level_per_eV_per_atom_of_its_element": {"V 3d": 1.22, "Ir 5d": 0.2, "Ga 4s": 0.02, "Ga 4p": 0.2}}, "structure": {"cell": {"a": 4.745, "b": 4.768, "c": 9.531}, "sites": [["V", "2i", 0.2526, 0, 0], ["V", "2j", 0.251, 0, 0.5], ["V", "2r", 0, 0.5, 0.1196], ["V", "2r", 0, 0.5, 0.3696], ["V", "4v", 0.5, 0.2548, 0.2483], ["Ir", "1f", 0.5, 0.5, 0], ["Ga", "1h", 0.5, 0.5, 0.5], ["Ga", "2q", 0, 0, 0.2502]], "relaxed_in": "r²SCAN", "starting_structure": "a calculated one from the Alexandria database"}, "ground_state": {"method": "r²SCAN", "program": "our DFT code", "energy_above_hull_meV_per_atom": 25, "magnetic_order": "antiferromagnetic", "kind_of_order_is_decided_in_this_method": false}, "notes_on_the_results": {"notes": ["Within 1.5 eV of the Fermi level the density of states, per eV and atom and averaged over about 0.1 eV, is highest (1.67) at the lower end of that range. Within 1.5 eV of the Fermi level it is lowest (0.56) at +0.90 eV.", "The remaining notes are on the crystal's structure and ground state.", "The magnetic order is undecided, since the lowest states are too close to rank with confidence. DFT often gives a metal weak moments that the real one lacks, so this one's may not be real.", "In its magnetic order, a distortion strains the crystal by up to 0.5% and shifts atoms by up to 0.05 Å, which is averaged out in the structure that is given."]}, "run_times": {"this_property": ["Our DFT code, r²SCAN single point with density of states (16 atoms, 256 k-points, 1,372-point k-mesh for the density of states, spin-polarised): 9.7 min on 16 vCPUs (AMD EPYC)."]}}